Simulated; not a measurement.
{"formula": "Ca4Ag5Zn2", "space_group": "P2/m", "property": "relaxed structure and formation energy", "method": {"name": "r²SCAN", "program": "dft", "known_error": "On alloys and other crystals with few anions or none in our tests, it missed measured formation enthalpies by 0.05 eV per atom and volumes by 1.5% on average. Its competing phases and elements may have used any of our builds. Put on one zero, their energies agreed within 0.13 meV per atom in nine of ten, but about one magnetic run in fifty ended in another state."}, "notes": ["A learned potential took the relaxation's first steps, and DFT finished it. No distortion of lower symmetry was looked for, except any that an order of spins or orbitals brings, so the crystal may be unstable against one.", "The hull is built from a list of measured and predicted phases of these elements, in the same method. Most of those were relaxed by a learned potential and then loosely by DFT, which in a few left the potential's cell as it was.", "In our tests the cohesive energies of 22 transition metals missed by 0.4 eV per atom on average, and a compound carries its elements' errors in proportion.", "The states at the Fermi level are averaged over about 0.1 eV.", "A label such as Ca1 counts that element's sites, in the structure's order.", "The formation energy is relative to fcc Ca, fcc Ag and hcp Zn.", "Our list of phases has no other structure of this formula, so none was compared."], "structure": {"cell": {"a": 7.22, "b": 4.272, "c": 8.392, "beta": 90.78}, "sites": [["Ca", "2m", 0.2451, 0, 0.6132], ["Ca", "2m", 0.2734, 0, 0.1288], ["Ag", "1b", 0, 0.5, 0], ["Ag", "2n", 0.0596, 0.5, 0.3385], ["Ag", "2n", 0.3641, 0.5, 0.8728], ["Zn", "2n", 0.418, 0.5, 0.3708]], "relaxed_in": "r²SCAN", "before_relaxation": {"source": "a calculated one from the Alexandria database", "space_group": "P2/m", "cell": {"a": 7.37, "b": 4.223, "c": 8.536, "beta": 90.94}, "sites": [["Ca", "2m", 0.2433, 0, 0.6119], ["Ca", "2m", 0.2752, 0, 0.1284], ["Ag", "1b", 0, 0.5, 0], ["Ag", "2n", 0.0633, 0.5, 0.3398], ["Ag", "2n", 0.3615, 0.5, 0.8722], ["Zn", "2n", 0.4197, 0.5, 0.3692]]}}, "values": {"formation_energy_eV_per_atom": -0.247, "energy_above_hull_meV_per_atom": 51, "cohesive_energy_eV_per_atom": 2.58, "band_gap_eV": 0.0, "states_at_fermi_level_per_eV_per_atom": 0.46, "unenhanced_sommerfeld_coefficient_mJ_per_K2_per_mol_of_atoms": 1.08, "density_g_per_cm3": 5.33, "volume_Å3_per_atom": 23.53, "magnetic_order": "none", "dimensions_of_bonding": 3, "is_polar": false, "nearest_neighbours_Å": {"Zn–Zn": 2.46, "Ag–Zn": 2.6, "Ag–Ag": 2.85, "Ca–Ag": 3.09}, "neighbours": {"Ca1": "6 Ag (2 at 3.10, 2 at 3.16 and 2 at 3.40 Å) and 4 Zn (2 at 3.21 and 2 at 3.24 Å)", "Ca2": "8 Ag at 3.09 to 3.38 Å and 2 Zn at 3.12 Å", "Ag1": "4 Ag (2 at 2.85 and 2 at 2.87 Å) and 4 Ca at 3.09 Å", "Ag2": "1 Zn at 2.60 Å, 2 Ag at 2.86 and 2.87 Å and 6 Ca (2 at 3.10, 2 at 3.18 and 2 at 3.40 Å)", "Ag3": "1 Zn at 2.60 Å, 2 Ag at 2.85 and 2.88 Å and 6 Ca (2 at 3.11, 2 at 3.16 and 2 at 3.38 Å)", "Zn": "1 Zn at 2.46 Å, 2 Ag at 2.60 Å and 6 Ca (2 at 3.12, 2 at 3.21 and 2 at 3.24 Å)"}, "shortest_distances_of_other_pairs_Å": {"Ca–Ca": 3.95}, "lowest_mixture_of_other_formulas": [{"formula": "Ca2Ag3Zn", "space_group": "Cm", "share_of_atoms": 0.727, "formation_energy_eV_per_atom": -0.294, "structure_is_from": "OQMD"}, {"formula": "CaAg", "space_group": "Cmcm", "share_of_atoms": 0.182, "formation_energy_eV_per_atom": -0.306, "structure_is_from": "the Materials Project"}, {"formula": "CaZn2", "space_group": "Imma", "share_of_atoms": 0.091, "formation_energy_eV_per_atom": -0.318, "structure_is_from": "the Materials Project"}], "energy_above_that_mixture_meV_per_atom": 51}, "notes_on_the_results": {"notes": ["No lower state came from starting with parallel or opposed spins."]}, "run_times": {"relaxation_and_ground_state": ["The learned potential PET-MAD, first guess at the structure, which DFT may not use (11 atoms): 20 s on 4 vCPUs (AMD EPYC).", "r²SCAN single point, 3 runs (11 atoms): from 13 s (144 k-points, light settings) to 31 s (40 k-points, spin-polarised) on 4 vCPUs, summing to 58 s.", "r²SCAN single point, 9 runs: from 5 s (11 atoms, 140 k-points, spin-polarised, light settings) to 24 s (22 atoms, 72 k-points, spin-polarised, light settings) on 16 vCPUs, summing to 2.5 min.", "r²SCAN relaxation, 2 runs (11 atoms): 24 s (144 k-points, 8 steps) and 28 s (336 k-points, 5 steps) on 16 vCPUs (AMD EPYC).", "r²SCAN single point with band energies (11 atoms, 168 k-points, bands at 258 k-points): 10 s on 16 vCPUs (AMD EPYC).", "Together these used 62 vCPU-minutes."]}}